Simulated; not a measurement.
{"material": "amorphous Co₇₀Hf₁₈Al₁₂", "nominal_atomic_percent": {"Al": 12.0, "Co": 70.0, "Hf": 18.0}, "how_its_cells_were_made": "The learned potential PET-OMat-S 1.0 cooled 4 melts of about 100 atoms (starting temperature 2100 to 2300 K) at 23 to 25 K/ps, with its pressure corrected to DFT's, to 45% of their starting temperature, and then to 300 K in a few ps. VASP, in r²SCAN at one k-point, with collinear spin from a ferromagnetic start, then relaxed each glass's atoms and volume at 0 K. So fast a quench leaves more disorder than a real glass has, and the composition may really crystallise or unmix.", "cell": "Number 3 of 4. One cell's values scatter about the glass's.", "atoms_in_the_cell": {"Al": 12, "Co": 70, "Hf": 18}, "structure": {"method": "A learned potential's quench, relaxed in r²SCAN by VASP.", "cubic_cell_side_angstrom": 10.919, "positions_angstrom": {"Al": [[1.79, 2.53, 0.06], [6.52, 5.68, 4.4], [8.88, 8.8, 6.14], [7.8, 9.25, 1.63], [8.94, 6.29, 5.68], [2.71, 0.36, 6.1], [3.36, 3.0, 6.48], [9.33, 9.13, 9.02], [1.46, 1.3, 8.36], [10.22, 8.24, 0.57], [1.93, 7.06, 2.76], [6.26, 0.96, 7.5]], "Co": [[5.38, 0.83, 0.74], [3.11, 4.78, 10.45], [1.65, 2.16, 2.45], [2.61, 8.96, 5.92], [9.91, 0.88, 8.93], [9.52, 10.44, 0.22], [3.3, 1.73, 3.98], [7.89, 4.14, 6.04], [5.17, 10.87, 9.37], [3.76, 8.64, 2.33], [6.44, 4.79, 2.24], [7.4, 7.86, 3.88], [0.22, 5.94, 3.94], [0.61, 10.42, 9.86], [0.13, 4.27, 0.04], [10.17, 10.53, 4.86], [10.71, 3.89, 2.61], [0.92, 3.52, 6.93], [10.67, 3.07, 8.99], [0.94, 5.44, 8.86], [5.68, 1.36, 3.24], [2.51, 3.34, 8.83], [10.53, 6.08, 1.66], [4.31, 5.22, 5.6], [1.9, 4.76, 1.68], [0.92, 0.3, 1.22], [6.89, 2.82, 0.87], [8.39, 3.4, 10.04], [6.17, 5.72, 6.8], [0.39, 7.94, 5.4], [0.71, 8.11, 9.38], [3.48, 0.26, 1.95], [7.63, 7.97, 10.41], [9.93, 10.6, 2.42], [4.76, 9.98, 6.61], [8.69, 4.5, 1.2], [4.09, 10.42, 4.18], [10.57, 1.71, 3.56], [8.8, 5.56, 3.39], [4.53, 5.01, 8.37], [2.6, 5.25, 7.19], [4.25, 5.73, 3.03], [5.94, 7.4, 2.1], [4.91, 1.31, 5.6], [3.11, 0.55, 10.52], [8.45, 0.75, 3.93], [7.16, 4.7, 8.54], [8.53, 10.91, 7.23], [7.19, 1.94, 5.53], [10.27, 7.22, 7.62], [6.61, 7.79, 6.04], [5.18, 3.46, 4.38], [8.04, 6.92, 8.03], [8.0, 2.52, 7.98], [9.61, 4.61, 7.58], [5.76, 7.01, 8.82], [10.19, 4.05, 4.99], [5.66, 9.98, 2.49], [3.26, 6.94, 9.48], [8.12, 6.79, 1.47], [2.39, 6.67, 5.21], [1.21, 1.94, 5.15], [5.75, 3.34, 6.91], [3.63, 6.6, 0.97], [1.74, 7.39, 7.46], [1.25, 6.5, 0.06], [0.47, 5.68, 6.28], [4.16, 7.31, 7.13], [7.55, 0.71, 1.79], [3.87, 1.25, 7.98]], "Hf": [[4.2, 3.26, 1.78], [2.15, 9.05, 0.58], [7.52, 0.58, 10.07], [9.78, 1.93, 6.29], [9.84, 2.03, 0.87], [4.59, 7.92, 4.58], [8.01, 3.14, 3.39], [1.58, 10.07, 3.71], [5.22, 8.89, 0.03], [5.95, 5.6, 10.86], [9.39, 5.97, 9.98], [5.11, 2.73, 9.61], [6.68, 10.26, 4.93], [9.85, 8.15, 3.38], [3.11, 9.52, 8.53], [6.65, 9.21, 8.12], [2.18, 4.24, 4.22], [0.36, 9.89, 7.09]]}}, "density": {"method": "The volume that VASP's r²SCAN gave after the learned potential's quench.", "known_error": "Against 31 measured amorphous metals it was 3% high on average, and its root-mean-square error in a change was 9%.", "g_per_cm3": 9.77}}